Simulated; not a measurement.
{"formula": "TlMoO2(PO4)", "space_group": "Fddd", "property": "spin–orbit splittings at the band edges", "method": {"name": "r²SCAN with spin–orbit coupling", "program": "dft", "known_error": "In our tests on 11 semiconductors with no atom heavier than tellurium, r²SCAN's split-off energies were typically 5% under the measured ones (in Carrier and Wei, arXiv:cond-mat/0403409), while its gaps are usually too narrow, and its spin splittings have had only one test against measurement (Sakano et al., arXiv:1205.3005)."}, "notes": ["The bands, and so the gap, were made self-consistent with spin–orbit coupling, with no atom moved.", "The crystal has an inversion, which with time reversal keeps every level twofold, so no band's spins are split.", "Coordinates of k are in the reciprocal axes of the conventional cell.", "The remaining notes are on the crystal's structure and ground state.", "The gap in r²SCAN is typically 20 to 30% too narrow, by our tests."], "structure": {"origin_choice": 2, "cell": {"a": 10.875, "b": 12.561, "c": 15.825}, "sites": [["Tl", "16e", 0.3295, 0.125, 0.125], ["Mo", "16f", 0.125, 0.4064, 0.125], ["P", "16g", 0.125, 0.125, 0.494], ["O", "32h", 0.0335, 0.0668, 0.4338], ["O", "32h", 0.0588, 0.0415, 0.7035], ["O", "32h", 0.0693, 0.3207, 0.1987]], "relaxed_in": "r²SCAN", "starting_structure": "a measured one from the Crystallography Open Database"}, "values": {"r²SCAN_gap_without_the_coupling_eV": 2.96, "r²SCAN_gap_with_the_coupling_eV": 2.95, "valence_top_at": "near k = (0.75, 0, 0)", "conduction_bottom_at": "Γ", "valence_spin_splitting_meV": 0, "valence_spin_splitting_coefficient_α_eV_Å": 0, "conduction_spin_splitting_meV": 0, "conduction_spin_splitting_coefficient_α_eV_Å": 0}, "ground_state": {"method": "r²SCAN", "program": "dft", "energy_above_hull_meV_per_atom": 0, "magnetic_order": "none"}, "notes_on_the_results": {"notes": ["Without the coupling, neither edge is a threefold level that lies clear of the other bands, so no split-off energy is given."]}, "run_times": {"this_property": ["r²SCAN+SOC single point with band energies (36 atoms, 3×3×3 k-mesh, with a search for the band edges over many further k-points): 27 s on 16 vCPUs (AMD EPYC)."]}}